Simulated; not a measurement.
{"formula": "MnVF6", "space_group": "P-1", "property": "orbital make-up of the electronic states", "method": {"name": "r²SCAN+U (U = 1.7 eV on Mn and 1 eV on V), with Löwdin's projections of the states", "program": "our DFT code", "known_error": "In our tests on eleven compounds of Cr to Ni, VASP's U, which acts on other orbitals than our DFT code's, gave the d states 1 to 9 points more of the valence edge, in one made the lowest empty state another band's, and moved the d states' centre up by up to 0.4 eV and the anion's p down by up to 0.6 in the five where those were compared, while another choice of orbitals often changes a share by 10 to 60% of itself."}, "notes": ["Our DFT code projects the states on free atoms' orbitals, made orthogonal by Löwdin's method, and our own script averages over energy, so counts and shares are approximate.", "A shell's centre is the mean energy of the middle 80% of its filled states, over all its element's atoms, and its marks are the means around their 10% and 90% points. Its count includes its share of the bonds, so a formally empty shell has one too.", "What a shell has below the lowest energy that is counted, as in the 2s bands of N, O and F, is left out, so its count can be short.", "Energies are from the valence-band top, and states are counted down to −12 eV. A shell may have gaps between its marks, so its centre is a mean and needn't be a level. Weight in a distant band can pull a mark far out, and the centre too.", "The U lowers the filled states of the shell that it acts on and raises the empty ones, so these figures depend on its size.", "The shares of the highest filled and the lowest empty state are means over any states that are degenerate with them. Those within 0.3 eV can differ, since a flatter band nearby can outweigh that state.", "The rest of the states lies in shells that aren't named, such as most elements' outer s, or in no orbital, as between the atoms. Most metals' empty p shells aren't projected on, so their neighbours' counts and shares take in part of that weight.", "The remaining notes are on the crystal's structure and ground state.", "In our tests on five chlorides and bromides, the gap in r²SCAN with a U was up to 1.5 eV too narrow. We have tested no fluoride, whose gap may be several eV too narrow.", "r²SCAN+U can choose the wrong magnetic order, or give one to a crystal that really has none.", "With a U, an order of the d orbitals can distort a crystal far more than it really does."], "caution": "The crystal's structure or ground state is in some doubt; see the notes after the results.", "values": {"filled_shells": {"Mn 3d": {"electrons_per_atom": 5.1, "centre_eV": -1.9, "lower_mark_eV": -5.3, "upper_mark_eV": -0.3}, "V 3d": {"electrons_per_atom": 2.7, "centre_eV": -4.18, "lower_mark_eV": -6.6, "upper_mark_eV": -0.2}, "F 2p": {"electrons_per_atom": 5.6, "centre_eV": -4.48, "lower_mark_eV": -6.2, "upper_mark_eV": -3.1}}, "shares_within_0.3_eV_of_the_valence_band_top_percent": {"V 3d": 36, "Mn 3d": 34, "F 2p": 28, "the rest": 2}, "shares_within_0.3_eV_of_the_conduction_band_bottom_percent": {"V 3d": 76, "F 2p": 19, "Mn 3d": 2, "the rest": 2}, "shares_of_the_highest_filled_state_percent": {"V 3d": 50, "F 2p": 31, "Mn 3d": 18, "the rest": 2}, "shares_of_the_lowest_empty_state_percent": {"V 3d": 81, "F 2p": 16, "the rest": 3}, "other_spins_edge_below_the_valence_band_top_eV": 2.98, "other_spins_edge_above_the_conduction_band_bottom_eV": 0.95, "top_and_bottom_have_opposite_spins": false}, "structure": {"cell": {"a": 5.159, "b": 5.161, "c": 5.42, "alpha": 62.12, "beta": 62.42, "gamma": 60.79}, "sites": [["Mn", "1a", 0, 0, 0], ["V", "1h", 0.5, 0.5, 0.5], ["F", "2i", 0.1514, 0.3765, 0.7371], ["F", "2i", 0.2667, 0.8487, 0.2686], ["F", "2i", 0.3812, 0.7331, 0.731]], "relaxed_in": "r²SCAN+U (U = 1.7 eV on Mn and 1 eV on V)", "starting_structure": "a calculated one from the Open Quantum Materials Database"}, "ground_state": {"method": "r²SCAN+U", "program": "our DFT code", "energy_above_hull_meV_per_atom": 0, "magnetic_order": "ferromagnetic"}, "notes_on_the_results": {"notes": ["The remaining notes are on the crystal's structure and ground state.", "The crystal's relaxation began in space group R-3 with 8 atoms in the primitive cell, and didn't keep that symmetry.", "The electrons with a U may settle in several states, and this is the lowest that a search found in this cell."]}, "run_times": {"this_property": ["Our DFT code, r²SCAN+U single point with density of states (8 atoms, 6×6×6 k-mesh, 2,028-point k-mesh for the density of states, spin-polarised): 56 s on 16 vCPUs (AMD EPYC)."]}}